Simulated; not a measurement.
{"film": "amorphous InGaZnO₄", "defect": "one added H", "method": "Plane-wave PAW DFT in VASP 6.6.1, with the potentials In_d, Ga_d_GW, Zn, O and H, at 450 eV, in a periodic amorphous cell of about 72 metal atoms, made self-consistent at the one k-point (¼, ¼, ¼). Each run begins with a rough one in PBEsol, which in a charged cell gives a BRMIX warning, as it starts from neutral atoms. Every run is a single point at a structure that r²SCAN relaxed in our DFT code, in a cell that a learned potential had quenched. A defect's structure is a minimum from a search about one site. It needn't be the lowest there, nor its charge the stable one. The cell has one defect for about 100 O, and a uniform background cancels any charge. Its O are matched to the perfect film's by the least movement, which also names any vacant site, and a distance from the defect is from the nearest of that site and its H. r²SCAN and LAK are meta-GGAs, and HSE06 is a screened hybrid. A shift is a core electron's binding energy, as XPS sees it, less its element's mean in the perfect cell. An initial-state shift has no hole, and is that of the depth of r²SCAN's 1s level, for the metals too. A shift with the hole comes from the cost in total energy of taking an electron from one atom's O 1s, In 3d, Ga 2p or Zn 2p shell and out of the cell, while the valence electrons relax, without spin, and the atoms and the other core electrons are held. That cost less the 1s level's depth is set against its mean over eight O, or two atoms of that metal, drawn at random from the perfect cell, and the difference is added to the initial-state shift. A defect's cell is aligned with the perfect one on the levels of the half of the atoms that lie furthest from the defect. The atoms described are any hydroxyl's O, the nearest metal to any H on metal and, where electrons are trapped, the nearby metal or pair of metals whose spheres gain most s electrons in r²SCAN. Beside an H, those must also match the metals that hold the electrons in our DFT code. If that leaves no O or no metal, the most changed one is added, which is that within 4 Å whose 1s level the defect moves most, up or down. In, Ga and Zn count as bonded to O within 2.65, 2.35 and 2.5 Å, and to H within 2.45, 2.2 and 2.25, and H to O within 1.3.", "film's_making": "The film is modelled by 8 cubic, periodic and stoichiometric cells of 168 atoms, with no surface and no hydrogen of their own. A learned potential cooled each from a melt, at 10 K/ps from 1,900 to 700 K, at no pressure. r²SCAN relaxed the cells to zero pressure, though a cube keeps a shear stress of about 1 GPa, and aged them: it put a vacancy (neutral, and +2) or a proton at each O, or a hydride beside each metal atom, relaxed, undid that and relaxed again, and kept any form that was over 0.04 eV lower with no O–O or metal–metal bond. A wider search can still find lower ones. A sputtered or ALD film isn't made so, and its structure may differ.", "known_errors": "An initial-state shift can have the wrong sign beside a defect: in our first 450 or so defects, r²SCAN's hole added 0.4 to 1.0 eV at a hydroxyl, and took 0.3 to 1.0 eV from a metal with trapped electrons, 0.2 ± 0.1 from a hydride's metal and 0.1 ± 0.2 from an O beside a vacancy. Beside a charged defect that was alone, with no free carriers, the shifts would be roughly 0.2 eV higher for each positive charge and lower for each negative one, which can be 100% of them, and that isn't added. The few drawn atoms leave the zero of the shifts with a hole unsure by about 0.04 eV, or 8% of a shift of 0.5 eV. In five defects' cells, a cutoff of 600 eV or four k-points moved r²SCAN's shifts by at most 0.01 eV, or 2% of their mean size. Between gases, such shifts were within about 5% of those of PySCF with all electrons, though each metal had only two or three gases. No larger cell was tried, and no second code has repeated a film.", "lab_check": "Against hydroxyls' measured O 1s shifts in eight crystalline hydroxides and oxyhydroxides, r²SCAN's were 14% (0.16 eV) off on average, mostly too small, which passes our bar of 25%. LAK's and HSE06's were 12% off. In amorphous InGaZnO₄, ZnGa₂O₄ and ZnAl₂O₄, seven separations of O 1s from a metal's line, less the same in that metal's own oxide, were 92% (0.23 eV) off in r²SCAN, which misses that bar, though the sources themselves scatter by 0.1 to 0.3 eV. The shifts of metal–metal bonds in GaSe and InSe had the right sign and were 33% too small, but are too few for a test. No shift at a vacancy or a hydride was checked.", "series": "XPS shifts: added H atoms in amorphous InGaZnO₄", "cell": {"name": "cell 5, site 80", "atoms_with_no_defect": "In24 Ga24 Zn24 O96", "side_Å": 12.84, "film's_density_g/cm³": 5.84}, "charge": "−1", "hydrogen_is": "a hydroxyl", "atoms_within_4_Å_of_the_defect_or_described_below,_by_their_numbers_in_this_cell,_xyz_in_Å": "H 168: 0.00 0.00 0.00; O 153: 0.74 0.44 0.46; O 112: -0.50 -0.59 -1.95; O 138: -1.80 -1.26 0.55; Ga 42: 0.77 -1.88 -1.73; O 85: 1.49 -2.25 -0.02; In 23: 2.32 1.41 -0.61; In 4: 1.91 -1.09 1.73; Zn 58: 0.46 1.93 2.13; In 21: -2.80 0.69 0.61; O 80: -1.42 2.13 1.58; In 18: -0.82 1.34 -2.61; O 163: -2.22 1.86 -1.10; In 14: -2.23 -2.12 -1.33; O 161: 1.15 2.31 -2.17; Zn 54: -1.43 -2.06 2.28; O 99: 0.41 -1.73 3.08; O 92: 3.48 0.17 0.89; O 166: 1.72 0.72 3.08; O 106: 2.23 2.65 1.14; O 103: -0.50 -3.28 -1.56; Zn 69: -1.51 3.35 0.07; O 76: 3.44 -0.04 -1.73; Zn 56: 0.18 -3.93 0.35; In 9: -4.37 -1.17 2.09", "about_this_form": ["A wider search in r²SCAN has since found a lower form at this site and charge.", "In r²SCAN this form's highest filled level lies over the conduction edge or within 0.3 eV of it, so in a larger cell the band may take its electrons.", "Its H is bonded as at charge +1, and metals nearby trap the two further electrons. Except in Ga-rich films with no In, such forms nearly always lie over their site's form at +1 in HSE06, even with the Fermi level at the conduction edge."], "atoms": [{"line": "O 1s of atom 153", "is": "a hydroxyl's O", "neighbours_(and_how_many_O_each_metal_has)": "In at 2.15 Å (6 O), Zn at 2.25 Å (5 O), In at 2.31 Å (6 O); H at 0.975 Å", "from_the_defect_Å": 0.97, "in_the_perfect_film": "In at 2.08 Å (5 O), In at 2.11 Å (6 O), Zn at 2.18 Å (5 O), In at 2.21 Å (6 O)", "moved_from_there_Å": 0.2, "initial-state_shift_in_r²SCAN_eV": 0.24, "of_which_the_change_from_the_perfect_film_eV": 0.74, "shift_with_the_hole_eV": {"r²SCAN": 0.75, "LAK": 0.87, "HSE06": 0.75}}, {"line": "In 3d of atom 21", "is": "a metal with a share of the trapped electrons", "neighbours": "O at 2.15, 2.20 and 2.22 Å; nearest metal In at 2.85 Å", "from_the_defect_Å": 2.95, "in_the_perfect_film": "O at 2.05, 2.08, 2.12, 2.16 and 2.20 Å; nearest metal Zn at 2.96 Å", "moved_from_there_Å": 1.6, "s_electrons_gained_in_r²SCAN": 0.21, "initial-state_shift_in_r²SCAN_eV": -0.04, "of_which_the_change_from_the_perfect_film_eV": 0.15, "shift_with_the_hole_eV": {"r²SCAN": -0.84, "LAK": -0.87, "HSE06": -0.95}}, {"line": "In 3d of atom 9", "is": "a metal with a share of the trapped electrons", "neighbours": "O at 2.04, 2.12, 2.16, 2.29 and 2.52 Å; nearest metal In at 2.85 Å", "from_the_defect_Å": 4.98, "in_the_perfect_film": "O at 2.05, 2.10, 2.14, 2.29, 2.33 and 2.34 Å; nearest metal Zn at 2.95 Å", "moved_from_there_Å": 0.31, "s_electrons_gained_in_r²SCAN": 0.05, "initial-state_shift_in_r²SCAN_eV": -0.19, "of_which_the_change_from_the_perfect_film_eV": -0.19, "shift_with_the_hole_eV": {"r²SCAN": -0.7, "LAK": -0.76, "HSE06": -0.8}}], "other_atoms_within_4_Å": {"columns": "the atom (and its neighbours), its distance from the defect in Å, its initial-state shift in r²SCAN, and the change in that from the perfect film, in eV", "rows": ["O 112 (In2Ga) 2.10 -0.44 -0.28", "O 138 (In2Zn, was In3Zn) 2.26 -0.74 -1.03", "Ga 42 (4 O) 2.67 -0.31 -0.12", "O 85 (InGaZn2) 2.70 -0.02 -0.05", "In 23 (6 O) 2.78 0.42 0.01", "In 4 (6 O) 2.80 -0.13 0.10", "Zn 58 (5 O) 2.91 0.06 0.13", "O 80 (InZn3) 3.00 -0.14 -0.05", "In 18 (6 O) 3.05 0.10 0.08", "O 163 (In3Zn) 3.10 0.04 0.12", "In 14 (5 O) 3.35 -0.03 -0.36", "O 161 (In2Ga) 3.37 0.57 -0.01", "Zn 54 (4 O) 3.39 -0.39 -0.43", "O 99 (InZn3) 3.56 -0.15 -0.18", "O 92 (In3Ga) 3.59 0.20 0.00", "O 166 (In2Zn2) 3.60 -0.45 0.10", "O 106 (In3Zn) 3.64 0.16 0.04", "O 103 (InGaZn2) 3.66 -0.12 -0.24", "Zn 69 (4 O) 3.67 0.04 -0.04", "O 76 (InGa2) 3.85 0.47 0.03", "Zn 56 (5 O) 3.95 0.20 -0.07"]}, "initial-state_shifts_in_r²SCAN_of_the_cell's_95_O_other_than_a_hydroxyl's": {"mean_change_from_the_perfect_film_of_the_12_within_4_Å_eV": -0.13, "greatest_eV": {"here": 0.66, "at_the_same_sites_in_the_perfect_film": 0.68}, "number_over_+0.8_eV": {"here": 0, "at_the_same_sites_in_the_perfect_film": 0}}, "rough_addition_to_the_shifts_beside_the_defect_if_it_were_alone,_with_no_background_or_free_carriers,_as_a_point_charge_in_the_film's_calculated_static_permittivity_eV": -0.2, "mean_seconds_for_one_hole_on_16_vCPUs,_with_the_last_two_starting_from_r²SCAN's_orbitals": {"the start in PBEsol": 267, "r²SCAN": 456, "LAK": 527, "HSE06": 2843}, "run_times": ["r²SCAN ground state, with core levels and field gradients, in VASP, 2 runs (168 to 169 atoms): 477 to 502 s each on 16 vCPUs (AMD EPYC).", "single points with a core hole in r²SCAN, then LAK, then HSE06, in VASP, 3 runs (169 atoms): 3,420 to 5,181 s each on 16 vCPUs (AMD EPYC, Intel Xeon).", "LAK ground state, with core levels and field gradients, in VASP (169 atoms): 975 s on 16 vCPUs (AMD EPYC).", "HSE06 ground state, with core levels and field gradients, in VASP (169 atoms): 2,797 s on 16 vCPUs (Intel Xeon)."]}